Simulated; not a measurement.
{"formula": "LaInO3", "space_group": "Pnma", "property": "point defect", "of": {"defect": "Mg on La's site"}, "method": {"name": "r²SCAN supercell at one k-point, searched from several starting structures in PBEsol, corrected for its size, and set against HSE06's band edges", "program": "VASP 6.6.1, with our DFT code for the band edges and the permittivity, and pydefect 0.10.1 for the correction", "known_error": "Twenty-four acceptors' levels were 0.26 eV from measured ones on average, and mostly too deep, and localised holes were up to 0.8 eV too deep; formation energies were 0.5 eV off for Schottky and Frenkel pairs, nearly all in halides, and a like calculation of neutral oxygen vacancies was 0.8 eV off."}, "notes": ["Charges from +1 to −1 were calculated, in a supercell of 80 atoms whose images lie 11.5 Å apart. There, at one mean-value k-point, away from Γ, VASP relaxed eight defect structures with PBEsol, and then, with r²SCAN, the best at each charge that the defect held. A relaxation stops, often at its first step in the second functional, once it is predicted to gain under 4 meV more in the first or 8 meV in the second, and that gain is counted. One that runs out of steps may have up to 50 meV left. The size correction (after Kumagai and Oba) uses a static permittivity of 22 to 28 by axis.", "The remaining notes are on the crystal's structure and ground state.", "The gap in r²SCAN is typically 20 to 30% too narrow, by our tests."], "caution": "Some of these results are doubtful; see the notes after them.", "structure": {"cell": {"a": 5.95, "b": 8.251, "c": 5.735}, "sites": [["La", "4c", 0.0533, 0.25, 0.4845], ["In", "4a", 0, 0, 0], ["O", "4c", 0.4552, 0.25, 0.6129], ["O", "8d", 0.1983, 0.5597, 0.696]], "relaxed_in": "r²SCAN", "starting_structure": "a measured one from the Crystallography Open Database"}, "values": {"host_band_gap_eV": 4.3, "stable_charges": [1, 0, -1], "transition_levels": [{"charges": "+1/0", "above_valence_band_eV": null, "below_conduction_band_eV": null}, {"charges": "0/-1", "above_valence_band_eV": 0.77, "below_conduction_band_eV": 3.54, "kind": "hole localised at the defect"}], "formation_energy_with_fermi_level_at_valence_band_top_eV": {"+1": 2.16, "0": 2.63, "-1": 3.4}, "formation_energy_with_fermi_level_in_mid_gap_eV": 1.24, "growth_for_these_energies": {"favours_the_defect": "most", "chemical_potentials_from_elements_at_0_K_eV": {"Mg": -4.85, "La": -7.71}, "in_equilibrium_with": ["O₂ gas at 1000 K and 1 bar", "solid In₂O₃ from the Materials Project", "solid MgO from the Materials Project"]}, "unpaired_electrons": {"+1": 0, "0": 1, "-1": 0}, "capture_of_a_carrier": {"charge_before": 0, "captures": "electron", "zero_phonon_line_eV": 3.54, "relaxation_energy_eV": 1.21, "mean_phonon_energy_meV": 46, "huang_rhys_factor": 26.1, "classical_barrier_to_nonradiative_capture_eV": 1.12, "emission_peak_if_radiative_eV": 2.33, "emission_width_at_300_K_eV": 0.66}}, "ground_state": {"method": "r²SCAN", "program": "our DFT code", "energy_above_hull_meV_per_atom": 0, "magnetic_order": "none"}, "notes_on_the_results": {"notes": ["Aligned by the mean electrostatic potential, HSE06's valence-band top lies 0.64 eV below r²SCAN's, and its conduction-band bottom 0.16 eV above r²SCAN's, whose gap is 3.51 eV with the supercell's settings. Unless it is said below, a deep level stays put while those edges move, so its depth changes by that edge's shift.", "The level (+1/0) isn't settled, since if the localised hole comes out too deep, it comes out too near the valence band. The crossing (+1/−1) doesn't depend on that, and lies 0.62 eV above the valence-band top. At the level (0/−1) the hole is localised on a pair of O that were 2.99 Å apart. Its energy is taken from the orbital that it empties, in the distorted cell with that orbital filled, since r²SCAN would spread it out, and moves with the valence-band top from r²SCAN to HSE06.", "At a charge of −1, it has 4 O at 2.02 to 2.32 Å, where La had 6 O at 2.38 to 2.72 Å (of which 2 O are now 3.37 Å away), and lies 0.4 Å off the site. At a charge of +1, it has 6 O at 2.10 to 2.28 Å, where La had 6 O at 2.38 to 2.72 Å, and lies 0.5 Å off the site, and 2 O atoms have moved 0.8 to 1.0 Å towards the defect's site. At a charge of 0 the defect has the localised hole. It is shared by two O, which close from 2.99 to 2.51 Å and hold 45% and 39% of its orbital.", "At a charge of 0 the defect can capture an electron from the conduction-band bottom, which frees 3.54 eV. The atoms then move, by 3.2 amu^½ Å in mass-weighted distance, and give 1.21 eV to phonons, so the emission peaks at 2.33 eV. Of that relaxation, 0.34 eV is the correction for the cell's size, mostly for the ions' polarisation beyond it. The motion and its forces are only those within the cell. By the forces that set off that motion, the phonons' mean energy is 46 meV, and so the Huang–Rhys factor is 26. That makes the band 0.56 eV wide at half its height in the cold, and 0.66 eV at 300 K. The two states' parabolas cross 1.1 eV up, which is the classical barrier to capture without light. Any error in HSE06's gap passes into these energies. Stiff modes rule the phonons' mean energy, so the Huang–Rhys factor is a lower bound. In our tests in GaN, this method's emission peaks were 0.15 to 0.9 eV too low.", "By this method a hole also traps itself in the perfect crystal, by 0.24 eV, so no more than the rest of its depth binds it to the defect.", "These numbers aren't settled, and are only for information. Counted from the valence-band top, the runs put the level (+1/0) at 0.46 eV.", "O₂ is taken as no richer than at 1000 K and 1 bar, and all else is at 0 K. With the Fermi level less than 0.91 eV below the conduction-band bottom its energy is below zero, so it would form until it had pushed the Fermi level back.", "The charge 0 is stable by only 0.15 eV, which is within this method's error, so it may not be stable at all. Places off the site weren't searched at a charge of −1, and so small an ion may lie lower at one. This Mg has no valence electron left to give once the defect's charge is −1, so at +1 the further holes are on the host's atoms, some of which may have formed a new bond. Only the nearest neighbours are listed, so longer bonds may be left out. HSE06 often makes so wide a gap too narrow, by a few tenths of an eV or, in the widest, by over 2 eV, so levels may lie further from one edge or both than is given, and one just inside the true gap may be missed. The edges' error also passes into the formation energies of charged states, and of those with a shallow or localised carrier.", "The remaining notes are on the crystal's structure and ground state.", "Only estimates put some other structures of this formula higher, so one may still be lower. They rest partly on a stored DFT result in our DFT code's r²SCAN, and partly on structures that a learned potential relaxed, and DFT didn't."]}, "run_times": {"this_property": ["Our DFT code, r²SCAN single point (20 atoms, 36 k-points): 11 s on 4 vCPUs (Intel Xeon 6975P-C).", "Our DFT code, HSE06 single point with band energies (20 atoms, 24 k-points, bands at 2 k-points): 52 s on 16 vCPUs (AMD EPYC).", "Our DFT code, r²SCAN single point with band energies (20 atoms, 64 k-points, bands at 4 k-points): 9 s on 4 vCPUs (AMD EPYC 9R45).", "Our DFT code, r²SCAN DFPT Γ-point phonons, permittivity and Born charges with their ground state (20 atoms, 36 k-points, further k-points of its own for the field's response): 1.9 min on 4 vCPUs (AMD EPYC 9R45).", "pydefect, finite-size charge corrections, 17 runs: 2 to 3 s each on 4 vCPUs (AMD EPYC), summing to 41 s.", "Its runs, timed or not, include those on the perfect crystal, and any on an element, but not those behind its hull of competing phases."]}}